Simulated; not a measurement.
{"formula": "AsI3", "space_group": "P-31m", "property": "relaxed structure and formation energy", "method": {"name": "r²SCAN+rVV10", "program": "dft", "known_error": "On layered crystals in our tests, it missed measured formation enthalpies by 0.08 eV per atom and volumes by 1.9% on average. Its competing phases and elements may have used any of our builds. Put on one zero, their energies agreed within 0.13 meV per atom in nine of ten, but about one magnetic run in fifty ended in another state."}, "notes": ["The values with spin–orbit coupling rest on a further run, with no atom moved. All the others leave it out.", "The hull is built from a list of measured and predicted phases of these elements, in the same method. Most of those were relaxed by a learned potential and then loosely by DFT, which in a few left the potential's cell as it was.", "The gap of a halide in r²SCAN+rVV10 is typically 25 to 35% too narrow, by our tests.", "With spin–orbit coupling a gap in r²SCAN+rVV10 is usually too narrow, so it needn't be nearer the real one than the gap without."], "structure": {"cell": {"a": 7.09, "c": 6.849}, "sites": [["As", "2c", "1/3", "2/3", 0], ["I", "6k", 0.3428, 0, 0.2434]], "relaxed_in": "r²SCAN+rVV10", "before_relaxation": {"source": "a calculated one from the Alexandria database", "space_group": "P-31m", "cell": {"a": 7.286, "c": 7.75}, "sites": [["As", "2c", "1/3", "2/3", 0], ["I", "6k", 0.3553, 0, 0.2167]]}}, "values": {"formation_energy_eV_per_atom": -0.188, "energy_above_hull_meV_per_atom": 10, "cohesive_energy_eV_per_atom": 2.04, "band_gap_eV": 2.11, "gap_is_direct": false, "least_direct_gap_eV": 2.15, "density_g_per_cm3": 5.07, "volume_Å3_per_atom": 37.27, "magnetic_order": "none", "formation_energy_with_spin_orbit_eV_per_atom": -0.181, "band_gap_with_spin_orbit_eV": 1.74, "least_direct_gap_with_spin_orbit_eV": 1.79, "dimensions_of_bonding": 2, "is_polar": false, "nearest_neighbours_Å": {"As–I": 2.87}, "neighbours": {"As": "6 I at 2.87 Å [AsI₆ octahedron]", "I": "2 As at 2.87 Å (91° apart)"}, "lowest_mixture_of_other_formulas": [{"formula": "As2I4", "space_group": "P-1", "share_of_atoms": 0.75, "formation_energy_eV_per_atom": -0.161, "structure_is_by_analogy": true}, {"formula": "I2", "share_of_atoms": 0.25}], "energy_above_that_mixture_meV_per_atom": -67}, "measured": ["Measured on AsI3 (R-3): band gap 2.54 eV (single crystal, linear extrapolation to 0 K).", "Measured on AsI3 (R-3): band gap 2.31 eV (90 K, indirect, optical absorption).", "Measured on AsI3 (R-3): cohesive energy 1.76 eV per atom (heats of formation).", "Measured on AsI3 (hexagonal, R-3): density 4.73 g/cm³ (298 K).", "Measured on AsI3 (D0_5, trigonal, R-3): formation enthalpy -58.2 kJ/mol, or -0.151 eV/atom (298 K).", "Measured on AsI3 (D0_5, trigonal, R-3): formation enthalpy -58.2 kJ/mol (298 K).", "Measured on AsI3 (R-3): formation enthalpy -14 kcal/mol.", "Measured on AsI3 (R-3): volume 40.19 Å³/atom (diffraction)."], "notes_on_the_results": {"notes": ["DFT reaches this structure both by itself and after a learned potential has taken the relaxation's first steps. No distortion of lower symmetry was looked for, except any that an order of spins or orbitals brings, so the crystal may be unstable against one.", "Through its 6 I, As shares edges with 3 As.", "The strongest bonds, judged by their lengths, form layers, and the shortest contact between those is I–I at 4.16 Å.", "The formation energy is relative to grey As and solid I₂.", "The crystal lies 10 meV per atom above another structure of this formula, a measured one (COD 9008097) in space group R-3, made of separate AsI₃ molecules. That structure has a formation energy of −0.198 eV per atom and 37.9 Å³ per atom, and is listed with 8 atoms in its primitive cell. On its own mesh of k-points, that structure's gap is 2.4 eV in r²SCAN+rVV10.", "The relaxed crystal is itself among the listed phases, one built by analogy with a form of BiI₃.", "No moments survive from a start with parallel spins.", "The band gap is indirect, from a point near k = (0.12, 0.07, 0.45) to A. At their nearest, the two edges' k-points lie 0.17 Å⁻¹ apart. The least direct gap lies at a point near k = (0.15, 0, 0.5). Here k is in the reciprocal axes of the conventional cell."]}, "run_times": {"relaxation_and_ground_state": ["The learned potential PET-MAD, first guess at the structure, which DFT may not use (8 atoms): 10 s on 4 vCPUs (AMD EPYC).", "r²SCAN+rVV10 single point, 3 runs (8 atoms): from 10 s (3×3×3 k-mesh) to 21 s (4×4×4 k-mesh, spin-polarised) on 4 vCPUs (Intel Xeon), summing to 50 s.", "r²SCAN+rVV10 relaxation, 3 runs (8 atoms): from 10 s (3×3×3 k-mesh, 2 steps) to 17 s (4×4×4 k-mesh, 6 steps) on 4 vCPUs (Intel Xeon), summing to 39 s.", "r²SCAN+rVV10 relaxation (8 atoms, 150 k-points, 2 steps): 10 s on 16 vCPUs (Intel Xeon).", "r²SCAN+rVV10 single point with band energies, 3 runs (8 atoms, 4×4×4 k-mesh): from 20 s (bands at 35 k-points) to 27 s (bands at 33 k-points) on 4 vCPUs (Intel Xeon), summing to 68 s.", "r²SCAN+rVV10+SOC single point with band energies, 2 runs (8 atoms, 3×3×3 k-mesh): 11 s (bands at 11 k-points) and 12 s (with a search for the band edges over many further k-points) on 16 vCPUs (Intel Xeon).", "Together these used 20 vCPU-minutes."]}}